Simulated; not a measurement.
{"material": "amorphous SiO₂/largely crystalline HfO₂ with an oxide layer of 50% Al and 50% Eu", "family": "dipole layers between amorphous silica and largely crystalline hafnia", "design": {"dopant": "Eu", "codopant": "Al", "share": 50}, "added_cations_1e14_per_cm2": {"Al": 3.63, "Eu": 3.63}, "method": "Learned potentials made this structure. NEP89 quenched the two films, and PET-MAD relaxed them, and then, with every mass set to 25 u, melted the middle of the stack at 5000 K, held it at 3200 K for 4.5 ps, cooled it to 1400 K in 9 ps and then to 100 K, and relaxed it. r²SCAN in VASP at 420 eV (PAW, Γ point, dipole correction) then relaxed it for up to 12 steps, towards 0.12 eV/Å. Atoms tagged 0 stayed where the potentials put them, and those tagged 2 moved as one body. A threshold shift is the vacuum step of a blank, which is the same stack with a layer of HfO₂, less this stack's. The learned potential is poor for open 4f shells, so it melted Y in place of Eu, and only the DFT relaxation tells the two apart. There Eu is trivalent, with its 4f electrons held in the core, so their levels are left out of the gap. Our DFT code has no PAW file of Eu, Gd or Yb with 4f in the core, so VASP calculated these cells. The undoped ones are our DFT code's.", "check_against_measurements": "This method missed its check: for six elements, differences between mean shifts were 0.32 V off, where 0.25 was allowed and predicting no change gives 0.44. That supports a large change's direction, and not its size. The other quantities are unchecked. Measured with Al alone, in other stacks: +40 mV for each 10¹⁴/cm² (Suarez-Segovia et al., IEEE Electron Device Letters), and +0.12 V for 0.56 nm of its oxide (Zheng et al., IEEE Transactions on Electron Devices, 2022). No measured shift was compared for Eu.", "limits": "There is no silicon channel, gate metal or fixed charge, and the layer was put at the interface by hand. The potentials have no explicit long-range electrostatics. PET-MAD's energies favour large dipoles more than r²SCAN's do, so it probably exaggerates differences between layers. The slab's free faces can set its gap. The melt's height is fixed by an assumed volume for each oxide, which the added thickness mostly repeats.", "note": "This is one small glass. Its step scatters from glass to glass by 0.6 to 1.2 V, depending on the layer, so only the mean of many is a prediction. A state's shares are of its weight inside VASP's PAW spheres, and another division would give other shares.", "zero_of_the_shifts": "The blank only adds HfO₂ to HfO₂, which should shift nothing, yet its vacuum step lies 0.26 ± 0.05 V from that of the stack with no layer, for an unknown cause. So the zero of these shifts is unsure by about that much, and those from the blank were mostly more negative than the measured ones. This layer's mean shift is negative from the blank and positive from the stack with no layer, so the calculation doesn't show which way it moves a threshold.", "threshold_shift_of_all_cells_V": {"mean": -0.202, "standard_error": 0.072, "cells": 128, "mean_from_the_stack_with_no_layer": 0.062}, "r2SCAN": {"vacuum_step_hafnia_less_silica_eV": -1.65, "slab_gap_eV": 3.713, "highest_filled_state_shares": {"Si": 0.0, "O": 0.89, "Hf": 0.0, "Al": 0.0, "Eu": 0.1}, "lowest_empty_state_shares": {"Si": 0.0, "O": 0.14, "Hf": 0.53, "Al": 0.0, "Eu": 0.33}, "threshold_shift_V": 0.044, "largest_force_left_eV_per_angstrom": 0.109, "dopants": {"Al": {"effective_coordination_number": 3.93, "oxygen_bond_angstrom": 1.768, "share_of_its_oxygens_on_Si": 0.69, "share_of_its_oxygens_on_Hf": 0.31}, "Eu": {"effective_coordination_number": 5.36, "oxygen_bond_angstrom": 2.304, "share_of_its_oxygens_on_Si": 0.28, "share_of_its_oxygens_on_Hf": 0.67}}, "Si_O_Si_bridges": 41, "oxygens_on_one_Si": 14, "O_O_bonds": 0}, "structure_from_the_learned_potentials": {"cell_angstrom": [10.5, 10.5, 29.0], "elements": "Si Si O O Si O O Si O Si Si Si O O O O Si Si O O O O Si O O O O O Si O Si O O O O O Si O Si O Si O O O O O O O O O Si O Si Si Si Si O Si O O O O O Si Si O O O O O O Si O Hf O Hf O O O O O O O O O Hf O Hf Hf O O O O O O Hf Hf O Hf Hf O O O O O O Hf Hf O Hf Hf Hf O O Hf O Hf O O Hf O Hf O O Hf Hf O Hf O O O O O O Hf O O O O Hf O Hf O O Al O Al Eu Al O Eu O O Eu O O O O Al Eu O O O O", "tags": "01100001000110100010110101011010010101101011100000010111000111101101010122212111112121121221121211112112222111212221222222221211222111221122111111111111111111111111", "positions_angstrom": [[4.136, 7.156, 6.521], [8.123, 0.039, 12.739], [6.89, 0.899, 12.004], [8.192, 3.64, 8.84], [0.783, 10.255, 6.173], [3.46, 0.611, 9.205], [5.888, 6.121, 8.74], [4.341, 6.286, 11.817], [10.328, 5.417, 8.118], [1.398, 2.364, 6.667], [1.23, 7.497, 6.092], [7.838, 5.85, 15.879], [8.895, 9.653, 11.612], [1.045, 3.868, 6.243], [2.662, 2.792, 10.294], [9.166, 0.664, 9.038], [3.33, 0.616, 7.598], [4.938, 7.411, 9.137], [7.159, 2.006, 17.969], [4.761, 0.127, 7.059], [3.711, 4.984, 11.085], [1.416, 7.428, 14.4], [5.347, 4.935, 7.718], [3.186, 0.747, 11.914], [4.253, 4.158, 8.627], [7.146, 7.394, 16.084], [7.31, 9.97, 7.274], [0.879, 6.16, 10.357], [9.974, 8.505, 11.183], [4.71, 5.647, 6.402], [8.772, 3.689, 10.321], [0.608, 2.029, 8.048], [0.932, 1.259, 5.538], [1.079, 0.693, 10.268], [3.703, 7.352, 8.08], [4.544, 7.422, 10.683], [5.804, 9.42, 7.342], [7.677, 3.242, 11.37], [10.498, 4.789, 14.639], [8.168, 1.87, 6.893], [10.474, 1.521, 9.445], [9.794, 10.191, 6.77], [7.159, 9.832, 13.873], [5.221, 2.744, 10.702], [3.274, 7.019, 12.858], [0.265, 6.257, 5.649], [1.03, 7.616, 7.722], [5.348, 8.243, 6.274], [2.071, 10.156, 7.191], [5.714, 8.797, 8.846], [7.937, 3.423, 7.266], [10.07, 2.74, 10.406], [8.584, 0.428, 7.516], [2.613, 1.178, 10.461], [3.995, 3.695, 10.167], [10.308, 5.851, 11.624], [6.418, 3.913, 7.089], [10.377, 4.962, 6.556], [2.784, 7.264, 5.664], [1.678, 1.887, 13.885], [9.63, 7.228, 12.131], [9.417, 5.797, 15.41], [5.945, 2.949, 13.254], [0.256, 6.779, 8.887], [2.78, 0.748, 13.497], [9.128, 5.152, 10.799], [2.973, 2.084, 6.968], [9.838, 7.992, 9.598], [0.846, 8.879, 5.322], [0.247, 5.092, 13.005], [8.918, 4.305, 6.311], [6.392, 2.426, 11.779], [3.52, 0.312, 23.614], [10.14, 7.31, 22.15], [6.006, 2.061, 21.85], [8.438, 5.616, 19.429], [6.004, 5.56, 21.858], [4.764, 5.39, 18.013], [9.907, 2.347, 18.1], [9.845, 3.88, 20.048], [4.641, 3.75, 19.918], [4.588, 1.904, 18.061], [0.755, 9.058, 21.858], [7.379, 5.267, 17.388], [0.752, 5.561, 21.864], [0.765, 7.286, 18.553], [1.977, 5.643, 18.057], [2.227, 2.061, 23.242], [3.328, 9.049, 19.484], [8.768, 3.809, 23.619], [8.729, 2.066, 21.655], [9.83, 0.356, 19.981], [4.629, 7.246, 19.843], [3.482, 2.067, 21.658], [4.846, 9.049, 18.05], [10.14, 3.81, 22.147], [3.243, 2.092, 19.55], [6.679, 10.226, 16.419], [0.694, 3.948, 18.457], [8.522, 2.126, 19.512], [6.005, 9.059, 21.855], [4.238, 7.119, 16.116], [2.218, 0.33, 19.527], [3.48, 9.058, 21.662], [3.518, 3.81, 23.617], [8.726, 5.559, 21.662], [2.226, 5.559, 23.247], [8.654, 9.022, 19.566], [7.026, 5.03, 14.811], [5.604, 7.192, 17.652], [2.226, 9.059, 23.246], [2.99, 6.258, 14.91], [8.769, 0.313, 23.609], [8.767, 7.31, 23.62], [7.475, 9.058, 23.243], [9.832, 7.296, 20.075], [10.143, 0.31, 22.142], [6.327, 3.809, 23.668], [3.477, 5.559, 21.66], [7.477, 2.061, 23.239], [3.517, 7.309, 23.615], [4.893, 0.311, 22.144], [6.33, 0.312, 23.668], [1.077, 3.808, 23.674], [3.381, 5.543, 19.566], [7.475, 5.559, 23.245], [7.338, 3.922, 19.583], [5.899, 0.334, 18.262], [1.08, 0.311, 23.668], [1.077, 7.312, 23.678], [6.327, 7.311, 23.671], [4.016, 1.145, 14.503], [4.667, 0.263, 20.024], [0.466, 0.679, 15.894], [4.889, 3.81, 22.143], [8.729, 9.056, 21.66], [7.389, 7.429, 19.035], [9.97, 5.635, 18.136], [0.755, 2.062, 21.855], [4.89, 7.308, 22.144], [2.078, 3.817, 19.908], [5.903, 3.632, 18.03], [9.934, 8.929, 18.021], [2.053, 2.522, 17.69], [1.958, 8.281, 12.932], [7.378, 0.074, 19.539], [5.671, 4.601, 13.882], [6.158, 1.367, 14.886], [7.616, 9.039, 15.413], [1.014, 8.81, 11.594], [0.7, 9.048, 15.66], [9.276, 8.848, 15.207], [3.976, 4.594, 14.443], [3.119, 2.912, 15.668], [2.116, 7.374, 19.976], [1.95, 8.783, 17.748], [2.271, 9.756, 13.864], [5.41, 3.066, 16.057], [10.467, 1.666, 14.514], [0.606, 0.512, 18.096], [1.501, 4.846, 15.376], [5.614, 5.826, 12.631], [9.152, 1.004, 13.529], [9.984, 3.294, 14.863]]}, "structure_after_r2SCAN": {"cell_angstrom": [10.5, 10.5, 29.0], "elements": "Si Si O O Si O O Si O Si Si Si O O O O Si Si O O O O Si O O O O O Si O Si O O O O O Si O Si O Si O O O O O O O O O Si O Si Si Si Si O Si O O O O O Si Si O O O O O O Si O Hf O Hf O O O O O O O O O Hf O Hf Hf O O O O O O Hf Hf O Hf Hf O O O O O O Hf Hf O Hf Hf Hf O O Hf O Hf O O Hf O Hf O O Hf Hf O Hf O O O O O O Hf O O O O Hf O Hf O O Al O Al Eu Al O Eu O O Eu O O O O Al Eu O O O O", "tags": "01100001000110100010110101011010010101101011100000010111000111101101010122212111112121121221121211112112222111212221222222221211222111221122111111111111111111111111", "positions_angstrom": [[4.136, 7.156, 6.521], [7.93, -0.027, 12.571], [6.845, 0.839, 11.669], [8.192, 3.64, 8.84], [0.783, 10.255, 6.173], [3.46, 0.611, 9.205], [5.888, 6.121, 8.74], [4.357, 6.247, 11.792], [10.328, 5.417, 8.118], [1.398, 2.364, 6.667], [1.23, 7.497, 6.092], [7.736, 5.723, 15.677], [8.833, 9.608, 11.542], [1.045, 3.868, 6.243], [2.634, 2.777, 10.301], [9.166, 0.664, 9.038], [3.33, 0.616, 7.598], [4.938, 7.411, 9.137], [6.946, 1.866, 17.603], [4.761, 0.127, 7.059], [3.704, 4.963, 11.058], [1.281, 7.288, 14.156], [5.347, 4.935, 7.718], [3.194, 0.674, 11.874], [4.253, 4.158, 8.627], [6.946, 7.218, 15.842], [7.31, 9.97, 7.274], [0.882, 6.162, 10.346], [9.921, 8.479, 11.131], [4.71, 5.647, 6.402], [8.742, 3.688, 10.325], [0.608, 2.029, 8.048], [0.932, 1.259, 5.538], [1.062, 0.695, 10.27], [3.703, 7.352, 8.08], [4.577, 7.404, 10.686], [5.804, 9.42, 7.342], [7.644, 3.264, 11.384], [10.403, 4.705, 14.506], [8.168, 1.87, 6.893], [10.466, 1.53, 9.445], [9.794, 10.191, 6.77], [6.856, 9.788, 13.623], [5.213, 2.726, 10.571], [3.254, 6.983, 12.776], [0.265, 6.257, 5.649], [1.03, 7.616, 7.722], [5.348, 8.243, 6.274], [2.071, 10.156, 7.191], [5.714, 8.797, 8.846], [7.937, 3.423, 7.266], [10.043, 2.739, 10.42], [8.584, 0.428, 7.516], [2.601, 1.159, 10.452], [3.965, 3.677, 10.136], [10.274, 5.836, 11.567], [6.418, 3.913, 7.089], [10.377, 4.962, 6.556], [2.784, 7.264, 5.664], [1.589, 1.729, 13.775], [9.611, 7.207, 12.099], [9.343, 5.744, 15.274], [5.836, 2.813, 13.127], [0.256, 6.779, 8.887], [2.765, 0.624, 13.448], [9.088, 5.174, 10.727], [2.973, 2.084, 6.968], [9.779, 7.95, 9.558], [0.846, 8.879, 5.322], [0.184, 4.994, 12.897], [8.918, 4.305, 6.311], [6.353, 2.376, 11.65], [3.316, 0.185, 23.313], [9.936, 7.182, 21.849], [5.802, 1.933, 21.549], [8.271, 5.465, 19.167], [5.8, 5.432, 21.556], [4.618, 5.285, 17.798], [9.686, 2.236, 17.832], [9.66, 3.744, 19.775], [4.467, 3.596, 19.628], [4.384, 1.804, 17.675], [0.551, 8.931, 21.557], [7.265, 5.125, 17.178], [0.548, 5.434, 21.563], [0.597, 7.134, 18.327], [1.801, 5.507, 17.827], [2.023, 1.934, 22.941], [3.112, 8.917, 19.221], [8.564, 3.682, 23.318], [8.525, 1.938, 21.354], [9.623, 0.204, 19.699], [4.439, 7.126, 19.577], [3.278, 1.94, 21.357], [4.635, 8.937, 17.832], [9.936, 3.683, 21.846], [3.078, 1.969, 19.256], [6.506, 9.994, 16.236], [0.505, 3.807, 18.22], [8.309, 1.961, 19.208], [5.801, 8.932, 21.554], [4.082, 7.025, 15.933], [2.069, 0.204, 19.312], [3.276, 8.931, 21.361], [3.314, 3.682, 23.316], [8.522, 5.432, 21.361], [2.022, 5.432, 22.946], [8.452, 8.877, 19.268], [7.072, 4.808, 14.585], [5.42, 7.1, 17.441], [2.022, 8.931, 22.944], [2.854, 6.161, 14.721], [8.565, 0.185, 23.308], [8.563, 7.183, 23.319], [7.271, 8.931, 22.942], [9.642, 7.182, 19.794], [9.939, 0.183, 21.841], [6.123, 3.681, 23.367], [3.273, 5.432, 21.359], [7.273, 1.934, 22.938], [3.313, 7.182, 23.314], [4.689, 0.183, 21.843], [6.126, 0.185, 23.367], [0.873, 3.681, 23.373], [3.198, 5.41, 19.298], [7.271, 5.431, 22.944], [7.176, 3.746, 19.313], [5.674, 0.204, 17.997], [0.876, 0.184, 23.367], [0.873, 7.185, 23.377], [6.123, 7.183, 23.37], [3.994, 1.056, 14.448], [4.502, 0.201, 19.73], [0.2, 0.494, 15.621], [4.685, 3.682, 21.842], [8.525, 8.929, 21.359], [7.21, 7.294, 18.78], [9.81, 5.496, 17.912], [0.551, 1.934, 21.554], [4.686, 7.18, 21.843], [1.908, 3.69, 19.646], [5.751, 3.552, 17.791], [9.718, 8.73, 17.706], [1.835, 2.358, 17.501], [1.94, 8.221, 12.789], [7.206, -0.043, 19.209], [5.577, 4.449, 13.824], [6.259, 1.398, 14.882], [7.302, 8.853, 15.09], [0.964, 8.81, 11.504], [0.349, 8.819, 15.43], [8.942, 8.688, 14.759], [3.831, 4.533, 14.216], [3.024, 2.826, 15.528], [1.94, 7.223, 19.735], [1.767, 8.647, 17.569], [2.259, 9.63, 13.791], [5.322, 3.221, 15.804], [10.318, 1.576, 14.304], [0.444, 0.37, 17.831], [1.385, 4.77, 15.258], [5.601, 5.758, 12.632], [8.843, 0.993, 13.47], [9.894, 3.205, 14.725]]}, "run_times": ["melt and quench of 2 cells with the learned potential PET-MAD, 64 runs (164 atoms): 2,429 to 6,359 s each on 4 vCPUs (AMD EPYC, Intel Xeon).", "r²SCAN relaxation in VASP, 128 runs (164 atoms): 1,006 to 4,947 s each on 16 vCPUs (AMD EPYC, Intel Xeon).", "HSE06 single point in VASP, 4 runs (164 atoms): 1,212 to 1,855 s each on 16 vCPUs (AMD EPYC)."]}